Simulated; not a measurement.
{"formula": "CeRh3", "space_group": "Pm-3m", "property": "optical response and colour of a metal", "method": {"name": "r²SCAN", "program": "dft", "known_error": "In our tests on 21 metals, its reflectance near 633 nm missed the measured one by 4 percentage points in the median, but by 19 to 28 in copper, TiN and AuAl₂, and in an earlier test by 38 in VN."}, "notes": ["The spectrum is that of independent particles, without local fields or spin–orbit coupling. The free electrons' damping isn't calculated, but taken as 0.1 eV. The transitions between bands are smeared by 0.1 eV, and their lifetimes, which would smooth peaks and dips, are left out.", "A reflectance is a flat surface's at normal incidence, and the colour is that of its mirror reflection in daylight. They and ε are means over polarisations. The film is free-standing and has that mean ε, and the sunlight is AM1.5G. The sphere is far smaller than the wavelength, and a value for a range is a mean over photon energy. The dip is the lowest clear local minimum from 390 to 750 nm, and its place is only rough.", "Correlation, which makes the electrons of a narrow f band heavier, is left out, so the real plasma energies are probably lower. r²SCAN misplaces the f levels of Ce, so the transitions from or to them are unreliable.", "The lowest plasmon is taken as the first energy at which ε₁ rises through zero with an ε₂ under 2, or under 5 if that zero is sharp. The strongest peak of energy loss can lie far higher. Over 8 eV ε₁ often grazes zero, so the plasmon can be many eV wide, and another zero could have counted. Its energy hasn't been tested against measurement.", "The remaining notes are on the crystal's structure and ground state.", "r²SCAN leaves the 4f electron of trivalent Ce at the Fermi level, which can make an insulator a metal. A partly filled 4f shell has several states in r²SCAN, and a calculation can end in one that is up to 0.1 eV per atom above the lowest."], "caution": "The crystal's structure or ground state is in some doubt; see the notes after the results.", "structure": {"cell": {"a": 4.032}, "sites": [["Ce", "1a", 0, 0, 0], ["Rh", "3c", 0, 0.5, 0.5]], "relaxed_in": "r²SCAN", "starting_structure": "a measured one from the Crystallography Open Database"}, "values": {"unscreened_plasma_energy_of_free_electrons_eV": 5.5, "lowest_plasmon_eV": 10.6, "interband_onset_eV": null, "reflectance_percent": {"450 nm": 53, "550 nm": 54, "633 nm": 72, "650 nm": 73}, "permittivity_at_633_nm": {"ε1": -16, "ε2": 21}, "dip_in_reflectance": {"wavelength_nm": 500, "reflectance_percent": 39}, "interband_ε2": {"0.5 eV": 16, "0.75 eV": 42, "1 eV": 38, "1.25 eV": 37, "1.5 eV": 55, "2 eV": 18, "3 eV": 23, "5 eV": 20}, "plasmonic_quality_−ε1/ε2_at_633_nm": 0.77, "colour_CIELAB": {"L*": 79, "a*": 15, "b*": 5, "C*": 15}, "sunlight_absorbed_by_an_opaque_piece_percent": 38, "daylight_through_a_10_nm_film_percent": 29, "absorption_of_a_small_sphere_in_water_um2_per_um3": {"400 to 700 nm": 12, "700 to 1350 nm": 3.0}, "mean_interband_ε2_from_800_to_2500_nm": 39}, "ground_state": {"method": "r²SCAN", "program": "dft", "energy_above_hull_meV_per_atom": 0, "magnetic_order": "none"}, "notes_on_the_results": {"notes": ["The mean ε₁ first rises through zero at 0.97 eV, but with an ε₂ of 42 that is too damped to count as a plasmon. The lowest zero that is sharp, or has little loss, is the plasmon at 10.60 eV.", "Up to 8 eV, the mean ε₂ of the transitions between bands has local peaks of 43 at 0.8 eV, 55 at 1.5 eV, 28 at 2.9 eV and 20 at 5.0 eV. It is already over 1 at 0.3 eV, the lowest energy that is looked at, so no onset is given. A clear window, in which it stays under 1 just above the plasmon, is looked for only where the plasmon lies under 5 eV.", "Between 0.5 and 5 eV, a small sphere of it in water absorbs with its most prominent peak at 2.36 eV, where its cross-section for each volume is 20 μm² per μm³ and ε is −0.72 + 12i. By 5 eV that cross-section has risen further, to 26. The sphere's plasmon needs ε₁ near −3.5 and a small ε₂.", "The remaining notes are on the crystal's structure and ground state.", "Learned potentials relaxed some other structures of this formula and put them higher, and DFT didn't calculate them, so one may still be lower."]}, "run_times": {"this_property": ["r²SCAN single point with independent-particle optics (4 atoms, 11×11×11 k-mesh, 48 empty bands): 2.0 min on 4 vCPUs (AMD EPYC)."]}}